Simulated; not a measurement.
{"step": "AlH(CH3)2* → Al(CH3)2* + H*", "covered_by": "hfac*, 4 in the cell, or 2.2 a nm²", "abbreviations": {"hfac": "hexafluoroacetylacetonate, C5HO2F6"}, "face": "θ-CuAl₂(001)", "about": "Part of a network of reactions for the thermal atomic layer deposition of CuAl2 on itself. The slab was cut from the crystal at rev-vdW-DF2's lattice (a = 6.044, c = 4.870 Å), and is 7.1 Å thick, with its lowest 55% of atoms held and Al outermost. In rev-vdW-DF2 it had the lowest surface energy of 29 endings of 9 low-index faces that aren't polar, each in its smallest cell, at chemical potentials midway between those of the film's equilibria with its two neighbouring solids. In rev-vdW-DF2's tests of this slab with Cl, CO and an adatom, a finer k-mesh than the energies' moved an energy of adsorption by up to 0.07 eV (5.8%), a wider cell (where the site was the same) by 0.02 eV (1.8%), and more held layers by 0.10 eV (8.0%), where the percentages are of those energies' mean size. The film is taken to be this form of the crystal, though it may grow in another, or be amorphous.", "method": "Plane-wave PAW DFT in our DFT code. rev-vdW-DF2 made the structures and vibrations, from starts that learned potentials proposed, and r²SCAN+rVV10, optB88-vdW and RPBE are single points on those structures. optB88-vdW is close kin to rev-vdW-DF2, so their agreement shows little. RPBE has no dispersion, so it binds large fragments too weakly, to the slab and to each other. A star marks what is adsorbed. Energies are electronic, with no zero-point energy unless they say so. PET-MAD ran with D3 dispersion. The slab is Al80Cu30, with its lowest 60 atoms held, in a cell of 1.83 nm² by 25 Å, with a dipole correction. Its k-mesh is 2×2 shifted for structures and 3×3 for energies, which are extrapolated from a Gaussian smearing of 0.2 eV. Each energy had a search for lower electronic states. rev-vdW-DF2's also tested for a magnet, and the other methods have spin only where it found one. In a bond or a structure the slab's atoms are marked (s) and the layer's (l), and z is from the slab's highest atom under the layer alone. Atoms count as bonded within 1.22 times the sum of their covalent radii plus 0.1 Å, and hollows of different stacking aren't told apart. Wavenumbers are with the slab held still, so by the reduced mass the stretch of a bond to one of its atoms is too low, by up to about half where that atom is much the lighter. The layer is held still too, so the stretch of a heavy atom's bond to one of its light atoms can be several times too low. The layer's copies are spectators, and whatever the equation names is added to them. Every structure has that same count, which stay whole on the slab but are arranged anew, and its energy is taken against the layer alone, as its own search arranged it, which needn't be the lowest way. What is added can squeeze the spectators into the rest of a small cell, which can cost more than on a wide face at this coverage. Only a metal atom that is added, bare or in a complex, may bond to spectators, and not if one of its ligands is their like. Any other bond to one counts as another species, and so as another step. Whether such a layer would form, or last at a process's temperature, isn't tested here. Each reactant and product is at its lowest found, in a cell of its own with the whole layer. But AlH(CH3)2* was sought by landing the free molecule, so a lower form may lie behind a barrier. A path may pass through such a form, and the values still count from the given one.", "the_layer_alone_in_rev-vdW-DF2": {"copies_by_their_bonds": {"C to 1 Al; O to 1 Al; O to 2 Al": 2, "C to 1 Al; O to 2 Al (×2)": 2}}, "search": "The learned potential PET-MAD began 18 scans and 40 guesses with the bonds half made, tried tops in 80 further arrangements of the spectators, and refined the lowest. DFT tried 3 of its lowest paths, and a lower one may exist. Moves between sites, of the spectators too, are taken to be faster than the step.", "known_errors": ["Against 15 barriers of small molecules on Ru, Rh, Ir and NiAl, derived from measurements (three are those of functionals that match molecular beams, one of them RPBE), the mean absolute error was 0.41 eV (46% of the mean size) in rev-vdW-DF2, 0.50 (55%) in r²SCAN+rVV10, 0.35 (39%) in optB88-vdW and 0.16 (18%) in RPBE. On average rev-vdW-DF2 put the 7 from the gas 0.56 eV (77%) too low, the 5 splittings on the surface 0.29 eV (31%) too low and the 3 recombinations 0.28 eV (22%) too high. In rev-vdW-DF2, 29 differences between them of over 0.2 eV (0.87 on average) were 58% off, and 86% had the right sign. So rev-vdW-DF2 missed our pass mark (0.2 eV and 25%, with differences under 50% off and 85% right in sign). RPBE met it. Trends between faces are barely tested. No measured case had a halogen, a precursor or a large ligand, or was on Mo or a silicide.", "In all 26 whole reactions that were checked against tabulated enthalpies (of metal halides, carbonyls and RuO₄), all four methods put the way from the gaseous precursor to the film too far uphill, by a mean 1.6 to 1.9 eV a molecule (47% to 57% of the mean size). Their spread doesn't show this error, and how it's shared among the steps is unknown.", "That check is of clean faces. Among spectators only two values were checked, water's binding among O on Ru and CO's barrier to burning among O on Rh (with 0.44 of a layer, against the measured 0.5), and the mean absolute error was 0.18 eV (20% of the mean size) in rev-vdW-DF2, 0.33 (37%) in r²SCAN+rVV10, 0.18 (21%) in optB88-vdW and 0.27 (30%) in RPBE. These are too few for a pass.", "A lower arrangement may exist. A fragment that is no step's reactant has seldom had such a start.", "Of 161 random states and tops on covered faces, a search twice as long from another seed found one lower by over 0.1 eV for 29 (18%), by 1.12 eV at most, and only a higher one for 25. It found one for 1 of the 2 that had none.", "In 14 random cases with no spin in the narrower cells, VASP's r²SCAN+rVV10 gave the saddles' heights over their two ends within 0.008 eV of this program's on average (1.0% of their mean size), and 0.04 eV at worst."], "outcome": "The top is a saddle that was converged on DFT's forces, with a negative curvature along its mode. DFT relaxations from its two sides gave the structures before and after it. Those could stop at 0.05 eV/Å, so either may be a shelf and no true minimum.", "top_above_the_reactants_eV": {"covered": {"rev-vdW-DF2": 0.56, "r²SCAN+rVV10": 0.62, "optB88-vdW": 0.59, "RPBE": 0.61, "range": "0.06 eV, 10% of their mean size (0.06 eV without RPBE)"}, "clean": {"rev-vdW-DF2": 0.45, "r²SCAN+rVV10": 0.61, "optB88-vdW": 0.43, "RPBE": 0.4}}, "top_above_the_free_molecule_eV": {"covered": {"rev-vdW-DF2": -0.89, "r²SCAN+rVV10": -1.16, "optB88-vdW": -0.97, "RPBE": 0.27, "range": "1.43 eV, 174% of their mean size (0.27 eV without RPBE)", "signs": "differ, but only by RPBE's"}, "clean": {"rev-vdW-DF2": -1.08, "r²SCAN+rVV10": -1.1, "optB88-vdW": -1.13, "RPBE": -0.57}}, "top_above_the_products_eV": {"covered": {"rev-vdW-DF2": 0.35, "r²SCAN+rVV10": 0.53, "optB88-vdW": 0.3, "RPBE": 0.24, "range": "0.29 eV, 82% of their mean size (0.23 eV without RPBE)"}, "clean": {"rev-vdW-DF2": 0.02, "r²SCAN+rVV10": 0.18, "optB88-vdW": -0.04, "RPBE": -0.1}}, "reaction_energy_eV": {"covered": {"rev-vdW-DF2": 0.22, "r²SCAN+rVV10": 0.09, "optB88-vdW": 0.28, "RPBE": 0.37, "range": "0.28 eV, 117% of their mean size (0.19 eV without RPBE)", "signs": "agree"}, "clean": {"rev-vdW-DF2": 0.43, "r²SCAN+rVV10": 0.43, "optB88-vdW": 0.48, "RPBE": 0.51}}, "rise_of_the_top_from_the_clean_face_eV": {"rev-vdW-DF2": 0.2, "r²SCAN+rVV10": -0.07, "optB88-vdW": 0.17, "RPBE": 0.83, "range": "0.90 eV, 283% of their mean size (0.27 eV without RPBE)", "signs": "differ"}, "entrance": "PET-MAD pressed the molecule through the layer onto the slab and lifted it off in several ways, and DFT relaxed only the highest point of the lowest one or two, with the height of its centre held and springs that keep its bonds from stretching far, which can raise it. A point whose layer then moved by over 0.8 Å is passed over, so the easiest way in may be lower. It lay 5.6 Å from the slab, and at -0.22 eV against the free molecule in rev-vdW-DF2. So no clear barrier over the gas was seen, but the potential may hide one further in. The layer moved by up to 0.5 Å in that relaxation, so a point further in may lie higher.", "rates": {"about": "By transition-state theory, at kT/h over the highest in free energy of the top and the two sides, with no tunnelling, diffusion or count of equivalent paths. Where two fragments meet, a constant is per site, and is to be multiplied by both coverages. The adsorbate's atoms vibrate harmonically on a rigid slab, with imaginary modes and those under 50 cm⁻¹ raised to that, which understates the entropy of what is loosely bound. They leave out the layer's own vibrations and the entropy of its arrangements.", "°C": [200, 300, 400], "forward": {"rev-vdW-DF2_zero_point_change_to_the_top_eV": -0.08, "rev-vdW-DF2_prefactor_over_the_top_at_300_°C_per_s": "1.3e+13", "log10_rate_constant_per_s": {"rev-vdW-DF2": [7.9, 8.9, 9.6], "r²SCAN+rVV10": [7.3, 8.4, 9.1], "optB88-vdW": [7.7, 8.7, 9.4], "RPBE": [7.4, 8.5, 9.2], "range": [0.6, 0.5, 0.5], "range_without_RPBE": [0.6, 0.5, 0.5]}}, "backward": {"rev-vdW-DF2_zero_point_change_to_the_top_eV": -0.08, "rev-vdW-DF2_prefactor_over_the_top_at_300_°C_per_s": "1.2e+13", "log10_rate_constant_per_s": {"rev-vdW-DF2": [10.2, 10.8, 11.2], "r²SCAN+rVV10": [8.2, 9.1, 9.8], "optB88-vdW": [10.7, 11.1, 11.5], "RPBE": [11.3, 11.7, 12.0], "range": [3.1, 2.6, 2.2], "range_without_RPBE": [2.5, 2.0, 1.7]}}, "from_the_gas": {"about": "Of an ideal gas that is trapped at every collision, and then either leaves or takes this step, on 15 sites a nm². It assumes a free way to where the path begins, which may be a ready hole in the layer, so the real chance may be orders of magnitude lower.", "collisions_per_site_and_s_at_10_Pa": [11000.0, 9600.0, 8900.0], "log10_chance_per_collision_if_the_way_in_is_free": {"rev-vdW-DF2": [0.0, 0.0, -0.1], "r²SCAN+rVV10": [0.0, 0.0, 0.0], "optB88-vdW": [0.0, 0.0, 0.0], "RPBE": [-9.2, -8.5, -8.0], "range": [9.2, 8.5, 8.0], "range_without_RPBE": [0.0, 0.0, 0.1]}}}, "in_rev-vdW-DF2": {"apart": {"AlH(CH3)2*": "Al to 3 Al; C to 1 Al; H to 1 Al", "Al(CH3)2*": "Al to 3 Al and 1 Cu; C to 1 Al", "H*": "H to 2 Al"}, "along_the_path": {"before": {"eV_against_the_top_on_the_structures_mesh": -0.59, "parting_Al1–H10_Å": 1.75, "bonded": "Al to 3 Al; C to 1 Al; H to 1 Al"}, "top": {"eV_against_the_top_on_the_structures_mesh": 0.0, "parting_Al1–H10_Å": 2.79, "bonded": "Al to 3 Al; C to 1 Al; H to 1 Al"}, "after": {"eV_against_the_top_on_the_structures_mesh": -0.33, "parting_Al1–H10_Å": 3.89, "bonded": "Al to 3 Al; C to 1 Al; H to 2 Al"}}, "at_the_top": {"bonds_to_the_slab_Å": {"Al1–Al(s)": [2.63, 2.66, 2.89], "C2–Al(s)": [2.22], "H10–Al(s)": [1.69]}, "own_bonds_Å": {"Al1–C2": 2.07, "Al1–C6": 1.96}, "bader_charge_e": -0.73, "bader_charges_e": {"Al1": 1.4, "C2": -0.96, "C6": -0.7}, "work_function_eV": {"the_layer_alone": 5.09, "with_it": 4.94}, "wavenumbers_cm-1": "584i 110 132 143 159 160 199 223 250 297 481 487 535 617 631 647 681 1173 1226 1356 1371 1395 1404 1485 2904 2944 2988 2991 3014 3044", "to_the_nearest_spectators_Å": ["H5–F(l) 2.30", "H5–O(l) 2.38", "C6–F(l) 3.04"], "structure_Å": "Al1 0.00 0.00 1.76; C2 -0.92 -1.81 2.17; H3 -1.77 -1.28 2.65; H4 -0.17 -2.06 2.94; H5 -1.33 -2.80 1.94; C6 0.40 0.72 3.54; H7 1.15 0.08 4.03; H8 0.78 1.75 3.51; H9 -0.52 0.71 4.15; H10 2.69 -0.32 1.08; Al(s) -1.26 0.91 -0.36; Al(s) 1.70 -0.10 -0.28; Al(s) -0.76 -2.15 -0.02; F(l) -3.42 -3.75 1.81; O(l) 0.36 -4.44 1.61; F(l) 3.39 1.09 3.17"}}, "notes": ["Some of the clean face's values are from a cell of another width.", "Where a top lies below the reactants or the products, the barrier is only the rise to the higher of those."], "notes_on_the_results": {"doubts": ["The top is taken against the reactant's rearranged layer too."]}, "run_times": ["a search for a fragment's layers with the learned potential PET-MAD (208 atoms): 3,384 s on 16 vCPUs (AMD EPYC).", "anneals by molecular dynamics, and relaxations with a learned potential, and not DFT (166 atoms): 98 s on one shared H100.", "relaxations with a learned potential, and not DFT (166 atoms): 2 s on one shared H100.", "rev-vdW-DF2 relaxation of a slab in our DFT code, 5 runs (166 atoms): 114 to 230 s each on 16 vCPUs (AMD EPYC).", "rev-vdW-DF2 single point on a slab in our DFT code, with a search for lower electronic states, 4 runs (166 atoms): 41 to 470 s each on 16 vCPUs (AMD EPYC, Intel Xeon).", "a search for a fragment's poses with the learned potential PET-MAD (120 atoms): 1,030 s on 16 vCPUs (AMD EPYC).", "a search for a step's saddles with the learned potential PET-MAD, 2 runs (120 to 176 atoms): 3,472 to 3,913 s each on 16 vCPUs (AMD EPYC, Intel Xeon).", "a search for a fragment's poses among spectators with the learned potential PET-MAD (176 atoms): 4,478 s on 16 vCPUs (Intel Xeon).", "rev-vdW-DF2 search for a saddle and its ends in our DFT code, with the learned potential PET-MAD choosing the steps (176 atoms): 5,248 s on 16 vCPUs (Intel Xeon).", "r²SCAN+rVV10 single point on a slab in our DFT code, with a search for lower electronic states, 3 runs (166 to 176 atoms): 264 to 348 s each on 16 vCPUs (AMD EPYC).", "optB88-vdW single point on a slab in our DFT code, with a search for lower electronic states, 3 runs (166 to 176 atoms): 88 to 116 s each on 16 vCPUs (AMD EPYC).", "RPBE single point on a slab in our DFT code, with a search for lower electronic states, 3 runs (166 to 176 atoms): 89 to 123 s each on 16 vCPUs (AMD EPYC, Intel Xeon).", "a run of our DFT code that needed more memory (176 atoms): 542 s on 16 vCPUs (Intel Xeon).", "rev-vdW-DF2 single point on a slab in our DFT code, with a search for lower electronic states (176 atoms): 178 s on 32 vCPUs (AMD EPYC).", "rev-vdW-DF2 force constants of an adsorbate by finite differences in our DFT code, 2 runs (176 atoms): 840 to 1,524 s each on 16 vCPUs (AMD EPYC)."]}